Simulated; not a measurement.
{"formula": "VMnCoGa", "space_group": "P-43m", "property": "plasma frequency and Fermi velocity", "method": {"name": "r²SCAN", "program": "The DFT code and BoltzTraP2 26.3.1", "known_error": "In our tests on 28 metals, its plasma frequencies missed the measured ones by 13% in the median and were mostly too high, most of all in the magnets Fe and FeSn, at 1.7 and 2.6 times the measured."}, "notes": ["BoltzTraP2 interpolated the bands from 280 irreducible k-points. The sums over the Fermi surface are at 300 K, without spin–orbit coupling. The plasma frequency is Drude's, unscreened. All electrons are taken to have one mean free path λ, which isn't calculated. Correlations that make electrons heavier are left out.", "These are the figures of the magnetic order that is given, and can change much with that order.", "The remaining notes are on the crystal's structure and ground state.", "r²SCAN puts the magnetic metals Cr, Fe and Co too low in energy beside many of their compounds, so one that has been made can seem unstable, most of all where that element is among its competing phases.", "r²SCAN can give a metal moments that are too large, or that the real one lacks, and can choose the wrong order."], "values": {"plasma_frequency_eV": 1.83, "rms_fermi_velocity_1e5_m_per_s": 1.74, "resistivity_times_mean_free_path_1e-16_ohm_m2": 30.9, "spin_polarisation_of_current_percent": 2}, "structure": {"cell": {"a": 5.814}, "sites": [["V", "4e", 0.2514, 0.2514, 0.2514], ["Mn", "1a", 0, 0, 0], ["Mn", "3d", 0.5, 0, 0], ["Co", "1b", 0.5, 0.5, 0.5], ["Co", "3c", 0, 0.5, 0.5], ["Ga", "4e", 0.7429, 0.7429, 0.7429]], "relaxed_in": "r²SCAN", "starting_structure": "a calculated one from the Materials Project"}, "ground_state": {"method": "r²SCAN", "program": "dft", "energy_above_hull_meV_per_atom": 53, "magnetic_order": "ferrimagnetic"}, "notes_on_the_results": {"notes": ["The mean plasma frequency is 1.30 eV for the majority spin and 1.28 eV for the minority spin, which add in squares. In these sums the two spins have 0.08 and 0.44 states per eV and atom, with root-mean-square velocities of 3.19 and 1.32 × 10⁵ m/s. With one relaxation time, the current's spin polarisation is 2%, in favour of the majority spin."]}, "run_times": {"this_property": ["r²SCAN single point with band energies, 7 runs (16 atoms, 500 k-points, spin-polarised): from 18 s (bands at 28 k-points) to 1.8 min (bands at 320 k-points) on 16 vCPUs (AMD EPYC), summing to 7.3 min.", "BoltzTraP2, band interpolation and Boltzmann transport, 4 runs (16 atoms, 16 bands): from 3 s (28 irreducible k-points) to 6 s (280 irreducible k-points) on 4 vCPUs (AMD EPYC), summing to 19 s.", "Together these used 2.0 vCPU-hours."]}}